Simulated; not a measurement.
{"formula": "Ba3Ir2O7", "space_group": "I4/mmm", "property": "altermagnetism and spin splitting", "method": {"name": "r²SCAN", "program": "dft", "known_error": "Its classing of a given order agreed with a second analysis for all 137 antiferromagnets in our tests, so it is as sure as the calculated order and structure."}, "notes": ["These values belong to the calculated collinear order, which may well not be the real one, and another order would have others.", "The values leave out spin–orbit coupling.", "The remaining notes are on the crystal's structure and ground state.", "Without a U, r²SCAN can turn an insulating oxide or halide with moments into a metal.", "The magnetic orders were compared without spin–orbit coupling, which is strong on Ir, and can change which is lowest.", "r²SCAN can give a metal moments that are too large, or that the real one lacks, and can choose the wrong order."], "values": {"is_altermagnet": false, "largest_spin_moment_within_a_sphere_μB": 0.36}, "structure": {"cell": {"a": 4.014, "c": 21.484}, "sites": [["Ba", "2a", 0, 0, 0], ["Ba", "4e", 0, 0, 0.1842], ["Ir", "4e", 0, 0, 0.4037], ["O", "2b", 0, 0, 0.5], ["O", "4e", 0, 0, 0.3095], ["O", "8g", 0, 0.5, 0.0958]], "relaxed_in": "r²SCAN", "starting_structure": "a calculated one from the Alexandria database"}, "ground_state": {"method": "r²SCAN", "program": "dft", "energy_above_hull_meV_per_atom": 55, "magnetic_order": "antiferromagnetic"}, "notes_on_the_results": {"notes": ["In the calculated order, spins are parallel out to 4.01 Å, and opposed in all of the Ir–Ir pairs at 4.14 Å and in none at 5.68 Å. The real crystal's pattern can be another.", "It isn't an altermagnet, since an inversion takes one spin's atoms to the other's, which makes the two spins' bands the same at every k-point. None of the orders that were searched is one.", "The remaining notes are on the crystal's structure and ground state.", "Spin–orbit coupling takes the ground state's largest spin moment from 0.34 to 0.13 μB."]}}